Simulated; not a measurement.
{"formula": "PbRuTeO6", "space_group": "P312", "property": "magnetic ground state among collinear orders", "method": {"name": "r²SCAN", "program": "dft", "known_error": "On insulators without a U in our tests, it told rightly whether a magnet has a net moment or is an antiferromagnet in 124 of 135, missed measured ordered moments by 0.4 μB on average, and gave an order to 9 of 22 that really have none. Its competing phases and elements may have used any of our builds. Put on one zero, their energies agreed within 0.13 meV per atom in nine of ten, but about one magnetic run in fifty ended in another state."}, "notes": ["The moments are spins alone, and a site's is that within a sphere whose radius is about 0.4 of its atom's shortest bond. That holds only a third to three quarters of a 4d or 5d ion's spin.", "The values with spin–orbit coupling rest on a further run, with no atom moved and the spins started along c. All the others leave it out.", "The magnetic orders were compared without spin–orbit coupling, which is strong on Ru, and can change which is lowest."], "caution": "Some of these results are doubtful; see the notes after them.", "values": {"magnetic_order": "antiferromagnetic", "kind_of_order_is_decided_in_this_method": true, "net_moment_μB_per_formula_unit": 0.0, "site_moments_μB": {"Ru": [1.13, -1.13], "O": [0.06, -0.06]}, "with_spin_orbit": {"sizes_of_spin_moments_μB": {"Ru": 1.12}}, "without_it_on_the_same_k_points": {"sizes_of_spin_moments_μB": {"Ru": 1.13}}, "list_of_orders": [{"order": "the ground state's order (spins opposed in none of the Ru–Ru pairs at 5.26 Å and all at 5.36 Å)", "energy_meV_per_magnetic_atom": -9.8}, {"order": "parallel spins", "energy_meV_per_magnetic_atom": 0}, {"order": "spins opposed in 2/3 of the Ru–Ru pairs at 5.26 Å and all at 5.36 Å", "energy_meV_per_magnetic_atom": 5.5}, {"order": "spins opposed in 2/3 of the Ru–Ru pairs at 5.26 Å and none at 5.36 Å", "energy_meV_per_magnetic_atom": 8.4}]}, "structure": {"cell": {"a": 5.259, "c": 5.36}, "sites": [["Pb", "1a", 0, 0, 0], ["Ru", "1d", "1/3", "2/3", 0.5], ["Te", "1f", "2/3", "1/3", 0.5], ["O", "6l", 0.3845, 0.0059, 0.7039]], "relaxed_in": "r²SCAN", "starting_structure": "a calculated one from the Alexandria database"}, "ground_state": {"method": "r²SCAN", "program": "dft", "energy_above_hull_meV_per_atom": 5}, "notes_on_the_results": {"notes": ["By their coarse meshes of k-points, the list's energies can be several meV off.", "Spins are parallel out to 5.26 Å, and opposed in all of the Ru–Ru pairs at 5.36 Å and in all at 7.51 Å. The spins form alternating (001) layers, 5.4 Å apart.", "This is the lowest state found from five collinear starts. The list's distances and energies, per Ru, are from rougher runs with fewer k-points, on the structure relaxed from parallel spins. With the full k-points, and relaxed only where that promised a gain, this state lies 9.7 meV per Ru below parallel spins. Relaxing this order promised next to no gain, so its structure is the one to which the parallel start relaxed. The list leaves out the state without moments, which lies at +645.", "Without a U, the gap in r²SCAN of a compound with moments on an open d shell can be several times too narrow."]}}